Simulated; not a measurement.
{"series": "Adatoms on two layers of pseudomorphic Zn on Cu(111)", "what_changes": "the adatom", "about": "These values are gathered from the members' own records, and the series may have further members that aren't given here. A pair of members is compared in the methods that have both. The methods disagree on it if two put it in opposite orders, each by more than any stated margin, and it's otherwise too close to tell if one is within that margin. Signs are counted likewise. A percentage is null where the mean size is within the margin. Agreement between methods doesn't show that they're right.", "quantities": [{"quantity": "barrier for hopping, in the easiest direction, in eV", "methods_and_checks": ["Plane-wave PAW in the DFT code. Sites and paths were searched on a learned potential that was corrected to each member's first method, and were converged in every semilocal one, while any hybrid's values are single points. A barrier for hopping is the highest saddle on the lowest route that was found from the adatom's lowest site to a copy of it, less that site's energy. On flat faces, mostly of metals, r²SCAN+rVV10's barriers have a median error of 26% against 87 measurements, which misses our mark of 20%. No strained, capped, alloyed or partly covered metal was among them."], "members": [{"member": "Co", "r²SCAN+rVV10": 0.038, "PBEsol": 0.17, "RPBE": 0.149}, {"member": "Cu", "note": "Its own record lists a doubt, and the adatom is only metastable on the surface.", "r²SCAN+rVV10": 0.037, "PBEsol": 0.039, "RPBE": 0.043}, {"member": "Zn", "r²SCAN+rVV10": 0.008, "PBEsol": 0.01, "RPBE": 0.032}, {"member": "Mo", "note": "Its own record lists a doubt, and the adatom is only metastable on the surface.", "r²SCAN+rVV10": 0.079, "PBEsol": 0.62, "RPBE": 0.517}, {"member": "Ru", "note": "Its own record lists a doubt, and the adatom is only metastable on the surface.", "r²SCAN+rVV10": 0.564, "PBEsol": 0.852, "RPBE": 0.871}, {"member": "W", "note": "Its own record lists a doubt, and the adatom is only metastable on the surface. A rearranged structure has an adsorption energy of -2.95 eV in r²SCAN+rVV10.", "r²SCAN+rVV10": 0.74, "PBEsol": 0.959, "RPBE": 0.907}], "agreement": {"margin": 0.02, "all methods": {"on_each_member's_sign": {"agree": 5, "disagree": 0, "too_close_to_tell": 1}, "on_each_pair's_order": {"agree": 13, "disagree": 0, "too_close_to_tell": 2}}, "PBEsol against r²SCAN+rVV10": {"on_each_member's_sign": {"agree": 5, "disagree": 0, "too_close_to_tell": 1}, "on_each_pair's_order": {"agree": 14, "disagree": 0, "too_close_to_tell": 1}, "mean_difference": 0.197, "mean_absolute_difference_as_percent_of_the_mean_size": 80.8, "mean_absolute_difference_in_changes_between_members_as_percent_of_their_mean_size": 68.9}, "RPBE against r²SCAN+rVV10": {"on_each_member's_sign": {"agree": 5, "disagree": 0, "too_close_to_tell": 1}, "on_each_pair's_order": {"agree": 13, "disagree": 0, "too_close_to_tell": 2}, "mean_difference": 0.176, "mean_absolute_difference_as_percent_of_the_mean_size": 71.8, "mean_absolute_difference_in_changes_between_members_as_percent_of_their_mean_size": 58.0}}}, {"quantity": "adsorption energy, in eV", "methods_and_checks": ["Plane-wave PAW in the DFT code. Sites and paths were searched on a learned potential that was corrected to each member's first method, and were converged in every semilocal one, while any hybrid's values are single points. An adsorption energy is from the clean slab and the free atom, and is negative where the atom binds. Against 26 measured adsorption energies of metal atoms, nearly all on metals, r²SCAN+rVV10's median error is 26% (0.53 eV; always guessing the measured median gives 15%), and it binds too strongly in 21. That misses our mark of 10%."], "members": [{"member": "Co", "r²SCAN+rVV10": -2.474, "PBEsol": -2.97, "RPBE": -2.004}, {"member": "Cu", "note": "Its own record lists a doubt, and the adatom is only metastable on the surface.", "r²SCAN+rVV10": -2.462, "PBEsol": -2.438, "RPBE": -1.69}, {"member": "Zn", "r²SCAN+rVV10": -0.423, "PBEsol": -0.37, "RPBE": -0.047}, {"member": "Mo", "note": "Its own record lists a doubt, and the adatom is only metastable on the surface.", "r²SCAN+rVV10": -1.79, "PBEsol": -2.657, "RPBE": -1.813}, {"member": "Ru", "note": "Its own record lists a doubt, and the adatom is only metastable on the surface.", "r²SCAN+rVV10": -3.587, "PBEsol": -4.56, "RPBE": -3.46}, {"member": "W", "note": "Its own record lists a doubt, and the adatom is only metastable on the surface. A rearranged structure has an adsorption energy of -2.95 eV in r²SCAN+rVV10.", "r²SCAN+rVV10": -2.841, "PBEsol": -3.627, "RPBE": -2.74}], "agreement": {"margin": 0.02, "all methods": {"on_each_member's_sign": {"agree": 6, "disagree": 0}, "on_each_pair's_order": {"agree": 13, "disagree": 1, "too_close_to_tell": 1}}, "PBEsol against r²SCAN+rVV10": {"on_each_member's_sign": {"agree": 6, "disagree": 0}, "on_each_pair's_order": {"agree": 13, "disagree": 1, "too_close_to_tell": 1}, "mean_difference": -0.507, "mean_absolute_difference_as_percent_of_the_mean_size": 23.6, "mean_absolute_difference_in_changes_between_members_as_percent_of_their_mean_size": 42.6}, "RPBE against r²SCAN+rVV10": {"on_each_member's_sign": {"agree": 6, "disagree": 0}, "on_each_pair's_order": {"agree": 13, "disagree": 1, "too_close_to_tell": 1}, "mean_difference": 0.304, "mean_absolute_difference_as_percent_of_the_mean_size": 13.8, "mean_absolute_difference_in_changes_between_members_as_percent_of_their_mean_size": 28.1}}}]}